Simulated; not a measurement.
{"formula": "Ag", "space_group": "Fm-3m", "property": "sound speeds, the Debye temperature, and rough estimates of the thermal conductivity", "method": {"name": "Christoffel's equation for sound, starting from the crystal as relaxed in revPBE", "program": "dft", "run_in": "revPBE", "by_quantity": ["Debye temperature, longitudinal speed of sound, transverse speed of sound: revPBE, from the elastic constants"], "in_general": "The elastic constants, from strained cells in the ground state's own method, give the speeds and the Debye temperature. Cahill's model gives the conductivity of a glass, and Slack's formula a rough one for the crystal, with no scattering calculated and the anharmonicity guessed from Poisson's ratio. In our test on 51 measured crystals, with r²SCAN's elastic constants, Slack's was typically off by a factor of 2.6, either way. The ground state's own program gives the stresses. Our own scripts fit the elastic constants to them, and apply the published formulas."}, "values": {"longitudinal_sound_speed_of_a_polycrystal_in_km/s": 3.39, "shear_sound_speed_of_a_polycrystal_in_km/s": 1.59, "Debye_mean_of_the_sound_speeds_in_km/s": 1.77, "highest_sound_speed_in_any_direction_in_km/s": 3.63, "lowest_sound_speed_in_any_direction_in_km/s": 1.18, "acoustic_impedance_of_a_polycrystal_in_MRayl": 33.0, "Debye_temperature_from_the_elastic_constants_in_K": 199, "least_lattice_thermal_conductivity_at_300_K_by_Cahill's_model_in_W/(m_K)": 0.5, "lattice_thermal_conductivity_at_300_K_by_Slack's_formula_in_W/(m_K)": null}, "structure": {"cell": {"a": 4.192}, "sites": [["Ag", "4a", 0, 0, 0]], "relaxed_in": "revPBE", "starting_structure": "a measured one from the Crystallography Open Database"}, "notes_on_the_results": {"notes": ["Sound, from the elastic constants by the DFT code's revPBE: in a polycrystal 3.39 km/s lengthwise and 1.59 in shear, from a bulk modulus of 79.0 GPa, a shear modulus of 24.6 GPa and a density of 9.72 g/cm³. Its acoustic impedance is 33.0 MRayl.", "The three waves' speeds in km/s are 3.16, 1.95 and 1.95 along a. Over all directions they range from 1.18 to 3.63.", "Debye temperature: 199 K, from a mean speed of 1.77 km/s, which is over the single crystal's directions and weights the slowest waves most.", "Cahill's model gives 0.50 W/(m K) at 300 K for the conductivity that its lattice would have as a glass, which is roughly the least that it could have.", "In revPBE it is a metal, whose electrons carry and scatter heat, so Slack's estimate is left out."]}, "run_times": {"this_calculation": ["revPBE relaxation in a fixed cell for the elastic constants, 2 runs (1 atom, 27×27×27 k-mesh, 1 step): 13 to 16 s each on 4 vCPUs (AMD EPYC)."]}}